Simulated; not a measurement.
{"formula": "CsLa(SeO4)2", "space_group": "P-3", "property": "Bader charges", "method": {"name": "r²SCAN, with Bader's analysis of the density", "program": "our DFT code", "known_error": "In our tests on over 100 crystals, our DFT code's and VASP's mean charges of an element differed by 0.01 e in the median, and by about 0.3 e at most, in perchlorates, where our DFT code's match a calculation with all the electrons."}, "notes": ["Sites are numbered by element in the order of the structure's list, and are given only where an element's atoms differ by 0.05 e or more.", "A Bader charge is not an oxidation state: in a salt it's usually smaller, and in an alloy it also counts how the atoms share the space.", "Our own script averages the atoms' charges, and gives any maximum of the density on a bond between two like atoms of a non-metal or metalloid to those atoms.", "The remaining notes are on the crystal's structure and ground state.", "The gap in r²SCAN is typically 20 to 30% too narrow, by our tests."], "values": {"mean_charges_e": {"Cs": 0.92, "La": 2.33, "Se": 3.0, "O": -1.16}, "charges_of_unlike_sites_e": {"O1": -1.09, "O2": -1.18}, "mean_basin_volumes_Å3": {"Cs": 38.0, "La": 19.6, "Se": 8.6, "O": 19.3}}, "structure": {"cell": {"a": 5.617, "c": 9.042}, "sites": [["Cs", "1a", 0, 0, 0], ["La", "1b", 0, 0, 0.5], ["Se", "2d", "1/3", "2/3", 0.2676], ["O", "2d", "1/3", "2/3", 0.089], ["O", "6g", 0.0908, 0.3682, 0.3333]], "relaxed_in": "r²SCAN", "starting_structure": "a calculated one from the Alexandria database"}, "ground_state": {"method": "r²SCAN", "program": "our DFT code", "energy_above_hull_meV_per_atom": 45, "magnetic_order": "none"}, "notes_on_the_results": {"notes": ["The basins leave out 7% of the cell, where the density is under 0.001 electrons per bohr³.", "The remaining notes are on the crystal's structure and ground state.", "The crystal lies 45 meV per atom above another structure of this formula, one built by analogy with a form of RbLaSe₂O₈, in space group P2_1/c."]}, "run_times": {"this_property": ["Our DFT code, r²SCAN single point with Bader charges (12 atoms, 196 k-points): 23 s on 4 vCPUs (Intel Xeon)."]}}